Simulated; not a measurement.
{"formula": "K2U2HfSe6", "space_group": "C2/m", "property": "orbital make-up of the electronic states", "method": {"name": "r²SCAN+rVV10, with Löwdin's projections of the states", "program": "our DFT code", "known_error": "In our tests on 61 crystals, our DFT code and VASP agreed within 0.05 eV on a centre and 1 point on a share nine times in ten, but another choice of orbitals often changes a share by 10 to 60% of itself, and typically moves a centre by 0.1 eV, or by 0.3 for an early metal's d and 0.7 for a metal's p."}, "notes": ["Our DFT code projects the states on free atoms' orbitals, made orthogonal by Löwdin's method, and our own script averages over energy, so counts and shares are approximate.", "A shell's centre is the mean energy of the middle 80% of its filled states, over all its element's atoms, and its marks are the means around their 10% and 90% points. Its count includes its share of the bonds, so a formally empty shell has one too.", "Energies are from the Fermi level, and states are counted down to −12 eV, or −17 for K 3p, U 6d, Hf 5d and Se 4p. A shell may have gaps between its marks, so its centre is a mean and needn't be a level. Weight in a distant band can pull a mark far out, and the centre too.", "In reality the 5f states of U are much changed by spin–orbit coupling and by correlation, which are left out, so their figures are only a rough guide.", "Densities of states are of both spins, and are converged to about 5%, except beside narrow peaks and in dips. Those at the Fermi level are averaged over about 0.1 eV, so beside a steep edge they take in its tail.", "The empty d shell of K isn't projected on, though those of Ca, Sr and Ba are. So the other atoms' figures take in part of that weight, and can read up to about a fifth higher than they would beside one of those three.", "The rest of the states lies in shells that aren't named, such as most elements' outer s, or in no orbital, as between the atoms. Most metals' empty p shells aren't projected on, so their neighbours' counts and shares take in part of that weight.", "The d shell of U is wide enough to take in part of the neighbours' states, so its weight in the filled states and at the Fermi level can be too high.", "These states are calculated without spin–orbit coupling, which would split Hf 5d and Se 4p.", "The remaining notes are on the crystal's structure and ground state.", "A partly filled 5f shell has several states in r²SCAN, and a calculation can end in one that is up to 0.1 eV per atom above the lowest, with another gap and another ranking of the magnetic orders.", "The ground state's moments on uranium are the spins alone, without the orbital moments that spin–orbit coupling brings. The real moments on uranium, and their order, may be quite different, or they may vanish.", "r²SCAN puts the filled 5f levels of uranium too high and the empty ones too low, which can close a gap, and then makes its magnetic order unreliable.", "r²SCAN+rVV10 can give a metal moments that are too large, or that the real one lacks, and can choose the wrong order."], "caution": "The crystal's structure or ground state is in some doubt; see the notes after the results.", "structure": {"cell": {"a": 7.168, "b": 12.247, "c": 8.071, "beta": 107.66}, "sites": [["K", "4g", 0, 0.1724, 0], ["U", "4h", 0, 0.334, 0.5], ["Hf", "2c", 0, 0, 0.5], ["Se", "4i", 0.2374, 0, 0.2956], ["Se", "8j", 0.2266, 0.1549, 0.7053]], "relaxed_in": "r²SCAN+rVV10", "starting_structure": "a calculated one from the Alexandria database"}, "values": {"filled_shells": {"K 3p": {"electrons_per_atom": 6.0, "centre_eV": -15.13, "lower_mark_eV": -15.2, "upper_mark_eV": -14.9}, "U 6d": {"electrons_per_atom": 2.1, "centre_eV": null, "lower_mark_eV": null, "upper_mark_eV": -2.4}, "U 5f": {"electrons_per_atom": 3.1, "centre_eV": -0.63, "lower_mark_eV": -2.6, "upper_mark_eV": -0.2}, "Hf 5d": {"electrons_per_atom": 2.6, "centre_eV": null, "lower_mark_eV": null, "upper_mark_eV": -1.9}, "Se 4p": {"electrons_per_atom": 4.6, "centre_eV": -3.58, "lower_mark_eV": -4.9, "upper_mark_eV": -2.5}}, "states_at_the_fermi_level_per_eV_per_atom": 0.046, "mean_states_per_eV_per_atom_in_ranges_from_the_fermi_level": {"−1.5 to 0 eV": 0.36, "−0.3 to 0 eV": 0.46, "0 to 0.3 eV": 0.094, "0 to 1.5 eV": 0.77}, "shares_at_the_fermi_level_percent": {"U 5f": 74, "Se 4p": 12, "U 6d": 7, "Hf 5d": 4, "the rest": 2}, "states_at_the_fermi_level_per_eV_per_atom_of_its_element": {"U 6d": 0.019, "U 5f": 0.19, "Hf 5d": 0.022, "Se 4p": 0.01}}, "ground_state": {"method": "r²SCAN+rVV10", "program": "our DFT code", "energy_above_hull_meV_per_atom": 20, "magnetic_order": "ferromagnetic", "kind_of_order_is_decided_in_this_method": false}, "notes_on_the_results": {"notes": ["Part of U 6d lies far down, among the s bands, which pull its lower mark down to −13.6 eV, and can pull its centre too, which comes out at −5.00 eV, so neither is given as a value.", "Part of Hf 5d lies far down, among the s bands, which pull its lower mark down to −10.5 eV, and can pull its centre too, which comes out at −4.35 eV, so neither is given as a value.", "Within 1.5 eV of the Fermi level the density of states, per eV and atom and averaged over about 0.1 eV, is highest (1.82) at +1.45 eV. Unaveraged, it is under 0.002, as in a gap or a very light band, from about −2.07 to −0.68 eV.", "The remaining notes are on the crystal's structure and ground state.", "The magnetic order is undecided, since an order that lay near or below parallel spins in rougher runs has no final run on this structure.", "The ground state's bands, in r²SCAN+rVV10, touch or overlap only slightly, and that functional can close a real gap.", "Spin–orbit coupling takes the ground state's density of states at the Fermi level from 0.05 to 0.07 per eV per atom."]}, "run_times": {"this_property": ["Our DFT code, r²SCAN+rVV10 single point with density of states (22 atoms, 75 k-points, 540-point k-mesh for the density of states, spin-polarised): 29 min on 32 vCPUs (Intel Xeon)."]}}